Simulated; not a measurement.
{"formula": "ScZr3Zn8", "space_group": "P3m1", "property": "plasma frequency and Fermi velocity", "method": {"name": "r²SCAN", "program": "The DFT code and BoltzTraP2 26.3.1", "known_error": "In our tests on 28 metals, its plasma frequencies missed the measured ones by 13% in the median and were mostly too high, most of all in the magnets Fe and FeSn, at 1.7 and 2.6 times the measured."}, "notes": ["BoltzTraP2 interpolated the bands from 316 irreducible k-points. The sums over the Fermi surface are at 300 K, without spin–orbit coupling. The plasma frequency is Drude's, unscreened. All electrons are taken to have one mean free path λ, which isn't calculated. Correlations that make electrons heavier are left out.", "These are the figures of the magnetic order that is given, and can change much with that order.", "The remaining notes are on the crystal's structure and ground state.", "r²SCAN can give a metal moments that are too large, or that the real one lacks, and can choose the wrong order."], "structure": {"cell": {"a": 5.233, "c": 8.4}, "sites": [["Sc", "1a", 0, 0, 0], ["Zr", "1a", 0, 0, 0.373], ["Zr", "1b", "1/3", "2/3", 0.4976], ["Zr", "1b", "1/3", "2/3", 0.8649], ["Zn", "1c", "2/3", "1/3", 0.4317], ["Zn", "1c", "2/3", "1/3", 0.9325], ["Zn", "3d", 0.4959, 0.5041, 0.1824], ["Zn", "3d", 0.8371, 0.1629, 0.684]], "relaxed_in": "r²SCAN", "starting_structure": "a calculated one from the Alexandria database"}, "values": {"plasma_frequency_eV": 3.17, "rms_fermi_velocity_1e5_m_per_s": 3.51, "resistivity_times_mean_free_path_1e-16_ohm_m2": 19.0, "lowest_plasma_frequency_eV": 3.06, "highest_plasma_frequency_eV": 3.23, "resistivity_times_mean_free_path_along_best_axis_1e-16_ohm_m2": 18.8, "resistivity_times_mean_free_path_along_worst_axis_1e-16_ohm_m2": 19.1, "spin_polarisation_of_current_percent": -33}, "ground_state": {"method": "r²SCAN", "program": "dft", "energy_above_hull_meV_per_atom": 25, "magnetic_order": "ferromagnetic"}, "notes_on_the_results": {"notes": ["The plasma frequency is 3.23 eV in the ab plane and 3.06 along c, with a root mean square of 3.17.", "The resistivity times λ is 19.1 × 10⁻¹⁶ Ω m² in the ab plane and 18.8 along c, with a harmonic mean of 19.0.", "The mean plasma frequency is 1.84 eV for the majority spin and 2.58 eV for the minority spin, which add in squares. In these sums the two spins have 0.28 and 0.24 states per eV and atom, with root-mean-square velocities of 2.79 and 4.18 × 10⁵ m/s. With one relaxation time, the current's spin polarisation is 33%, in favour of the minority spin."]}, "run_times": {"this_property": ["r²SCAN single point with band energies, 5 runs (12 atoms, 450 k-points, spin-polarised): from 19 s (bands at 54 k-points) to 78 s (bands at 320 k-points) on 16 vCPUs, summing to 4.3 min.", "BoltzTraP2, band interpolation and Boltzmann transport, 3 runs (12 atoms, 17 bands): from 6 s (54 irreducible k-points) to 7 s (316 irreducible k-points) on 4 vCPUs, summing to 19 s.", "Together these used 70 vCPU-minutes."]}}